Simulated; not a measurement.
{"formula": "Hf8Ni3Ag", "space_group": "P4/mmm", "property": "orbital make-up of the electronic states", "method": {"name": "r²SCAN, with Löwdin's projections of the states", "program": "our DFT code", "known_error": "In our tests on 61 crystals, our DFT code and VASP agreed within 0.05 eV on a centre and 1 point on a share nine times in ten, but another choice of orbitals often changes a share by 10 to 60% of itself, and typically moves a centre by 0.1 eV, or by 0.3 for an early metal's d and 0.7 for a metal's p."}, "notes": ["Our DFT code projects the states on free atoms' orbitals, made orthogonal by Löwdin's method, and our own script averages over energy, so counts and shares are approximate.", "A shell's centre is the mean energy of the middle 80% of its filled states, over all its element's atoms, and its marks are the means around their 10% and 90% points. Its count includes its share of the bonds, so a formally empty shell has one too.", "Energies are from the Fermi level, and states are counted down to −12 eV, or −17 for Hf 5d. A shell may have gaps between its marks, so its centre is a mean and needn't be a level. Weight in a distant band can pull a mark far out, and the centre too.", "Densities of states are of both spins, and are converged to about 5%, except beside narrow peaks and in dips. Those at the Fermi level are averaged over about 0.1 eV, so beside a steep edge they take in its tail.", "The rest of the states lies in shells that aren't named, such as most elements' outer s, or in no orbital, as between the atoms. Most metals' empty p shells aren't projected on, so their neighbours' counts and shares take in part of that weight.", "These states are calculated without spin–orbit coupling, which would split Hf 5d."], "caution": "The crystal's structure or ground state is in some doubt; see the notes after the results.", "structure": {"cell": {"a": 3.179, "c": 21.878}, "sites": [["Hf", "2g", 0, 0, 0.1682], ["Hf", "2g", 0, 0, 0.3147], ["Hf", "2h", 0.5, 0.5, 0.0733], ["Hf", "2h", 0.5, 0.5, 0.409], ["Ni", "1a", 0, 0, 0], ["Ni", "2h", 0.5, 0.5, 0.2424], ["Ag", "1b", 0, 0, 0.5]], "relaxed_in": "r²SCAN", "starting_structure": "a calculated one, made by putting other elements into a structure from the Materials Project or the Crystallography Open Database and relaxing it with the learned potential PET-OMat"}, "values": {"filled_shells": {"Hf 5d": {"electrons_per_atom": 3.1, "centre_eV": -1.86, "lower_mark_eV": -4.1, "upper_mark_eV": -0.4}, "Ni 3d": {"electrons_per_atom": 8.8, "centre_eV": -2.27, "lower_mark_eV": -3.3, "upper_mark_eV": -1.0}, "Ag 4d": {"electrons_per_atom": 9.7, "centre_eV": -5.41, "lower_mark_eV": -6.0, "upper_mark_eV": -4.4}}, "states_at_the_fermi_level_per_eV_per_atom": 0.66, "mean_states_per_eV_per_atom_in_ranges_from_the_fermi_level": {"−1.5 to 0 eV": 1.03, "−0.3 to 0 eV": 0.63, "0 to 0.3 eV": 0.7, "0 to 1.5 eV": 0.72}, "shares_at_the_fermi_level_percent": {"Hf 5d": 62, "Ni 3d": 19, "Ag 4d": 1, "the rest": 18}, "states_at_the_fermi_level_per_eV_per_atom_of_its_element": {"Hf 5d": 0.61, "Ni 3d": 0.5, "Ag 4d": 0.051}}, "ground_state": {"method": "r²SCAN", "program": "our DFT code", "energy_above_hull_meV_per_atom": 40, "magnetic_order": "antiferromagnetic", "kind_of_order_is_decided_in_this_method": false}, "notes_on_the_results": {"notes": ["Within 1.5 eV of the Fermi level the density of states, per eV and atom and averaged over about 0.1 eV, is highest (1.87) at −0.75 eV. It stays above half of that from −1.28 to −0.48 eV. Within 1.5 eV of the Fermi level it is lowest (0.45) at the lower end of that range.", "The remaining notes are on the crystal's structure and ground state.", "The magnetic order is undecided, since the lowest states are too close to rank with confidence. Only some starts reach its moments, and DFT often gives such a metal moments that the real one lacks, so this one's may not be real."]}, "run_times": {"this_property": ["Our DFT code, r²SCAN single point with density of states (24 atoms, 192 k-points, 675-point k-mesh for the density of states, spin-polarised): 4.7 min on 16 vCPUs (Intel Xeon)."]}}